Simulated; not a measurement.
{"formula": "LiCuThSe3", "space_group": "Cmcm", "property": "refractive index and optical absorption", "method": {"name": "r²SCAN by independent particles, moved to HSE06's gap, without excitons, local fields, phonons or spin–orbit coupling", "program": "dft", "known_error": "In our tests on 54 crystals with direct gaps over 1.2 eV, it missed the refractive index measured below the gap by 3% on average, while Abbe numbers were about a quarter too high, and absorption near the edge was often only half the measured."}, "notes": ["The onsets share the error of HSE06's gap. In our tests on 80 compounds of Cu or Ag, HSE06 missed the measured gap by 0.35 eV on average, and was usually too narrow.", "Coordinates of k are in the reciprocal axes of the conventional cell.", "The remaining notes are on the crystal's structure and ground state.", "r²SCAN puts Cu's and Ag's filled d levels too high, so such a compound's gap is typically 0.6 to 1.1 eV too narrow, and can close."], "structure": {"cell": {"a": 4.078, "b": 13.017, "c": 10.896}, "sites": [["Li", "4c", 0, 0.2292, 0.25], ["Cu", "4c", 0, 0.5214, 0.25], ["Th", "4a", 0, 0, 0], ["Se", "4c", 0, 0.9107, 0.25], ["Se", "8f", 0, 0.3571, 0.5811]], "relaxed_in": "r²SCAN", "starting_structure": "a calculated one from the Open Quantum Materials Database"}, "values": {"refractive_index_at_long_wavelengths": 2.63, "electronic_permittivity": 6.91, "refractive_index_at_589_nm": 2.89, "refractive_index_at_589_nm_by_polarisation": {"along a": 2.94, "along b": 2.78, "along c": 2.95}, "birefringence_at_long_wavelengths": 0.157, "birefringence_at_589_nm": 0.173, "abbe_number": null, "onset_of_direct_absorption_at_1_per_μm_eV": 2.5, "onset_above_band_gap_eV": 0.37, "onset_of_direct_absorption_at_10_per_μm_eV": 3.18, "direct_absorption_at_589_nm_per_μm": 0, "efficiency_of_an_ideal_solar_cell_0.5_μm_thick_by_direct_absorption_percent": 11.2}, "ground_state": {"method": "r²SCAN", "program": "dft", "energy_above_hull_meV_per_atom": 38, "magnetic_order": "none"}, "notes_on_the_results": {"notes": ["Every transition is moved up by 0.48 eV, which makes the least direct gap 2.16 eV, as in HSE06. The band gap in HSE06 is 2.13 eV, and without phonons nothing is absorbed between the two.", "The transition across r²SCAN's least direct gap, at the zone-boundary point k = (0, 1, 0), is weak: its Kane energy 2|p|²/m is 0.03 eV, as a mean over polarisations (0.08 along a, 0.00 along b and 0.00 along c). The first transition at that point whose mean Kane energy is 1 eV or more lies 0.91 eV higher.", "Direct absorption that is under 1 per μm, but can still matter in a thick piece, begins at the least direct gap of 2.16 eV.", "Some polarisation reaches 1 per μm at 2.47 eV, and at 2.67 eV all of them do, a spread of 0.20 eV. By axis, it is first reached at 2.67 eV along a, 2.47 eV along b and 2.58 eV along c.", "Up to 9 eV, the mean ε₂, smoothed by 0.1 eV, has peaks of 10 at 3.8 eV and 7.8 at 7.0 eV.", "The mean index rises by 0.3428 from 656 to 486 nm, for an Abbe number of 5.5, which doesn't count, since the crystal absorbs at or near those wavelengths.", "Sunlight (AM1.5G) offers 11.9 mA/cm² above the band gap of 2.13 eV, of which a film 500 nm thick on a mirror, with no reflection at its front, absorbs 6.7. With only the radiative loss of a perfect absorber with that gap, a film's efficiency would be 11.2%.", "The remaining notes are on the crystal's structure and ground state.", "Another structure of this formula, one from our own calculations in space group Cmcm too but with its atoms arranged differently, lies 35 meV per atom below the crystal."]}, "run_times": {"this_property": ["HSE06 single point (12 atoms, 48 k-points): 39 s on 16 vCPUs (Intel Xeon).", "r²SCAN single point with independent-particle optics (12 atoms, 80 k-points, 40-point k-mesh for the optics, 160 bands, k·p interpolation between the k-points): 3.8 min on 4 vCPUs (Intel Xeon).", "r²SCAN single point with independent-particle optics (12 atoms, 80 k-points, 1 k-point for the optics, 45 empty bands): 72 s on 4 vCPUs (Intel Xeon).", "Together these used 30 vCPU-minutes."]}}